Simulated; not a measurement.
{"formula": "Li3CoMnO5", "space_group": "C2/m", "property": "relaxed structure and formation energy", "method": {"name": "r²SCAN+U (U = 2.3 eV on Co and 1.7 eV on Mn)", "program": "dft", "known_error": "On oxides and halides with a U in our tests, it missed measured formation enthalpies by 0.03 eV per atom and volumes by 1% on average. Its competing phases and elements may have used any of our builds. Put on one zero, their energies agreed within 0.13 meV per atom in nine of ten, but about one magnetic run in fifty ended in another state."}, "notes": ["A learned potential took the relaxation's first steps, and DFT finished it. No distortion of lower symmetry was looked for, except any that an order of spins or orbitals brings, so the crystal may be unstable against one.", "The hull is built from a list of measured and predicted phases of these elements, in the same method. Most of those were relaxed by a learned potential and then loosely by DFT, which in a few left the potential's cell as it was.", "The energies of the metals with a U, and of O₂, F₂ and Cl₂, each have a shift that is fitted to measured formation enthalpies.", "A label such as Li1 counts that element's sites, in the structure's order.", "The formation energy is relative to bcc Li, Co's fitted energy, Mn's fitted energy and O₂'s fitted energy.", "The relaxed crystal is itself among the listed phases, one from the Materials Project.", "Its gap is called direct or indirect in the zone of the magnetic cell, which is twice as large as the crystal's primitive cell and folds its bands.", "In our tests on oxides, the gap in r²SCAN with a U missed measured ones by 0.5 eV on average, and was about as often too wide as too narrow.", "r²SCAN+U can choose the wrong magnetic order, or give one to a crystal that really has none."], "caution": "Some of these results are doubtful; see the notes after them.", "values": {"formation_energy_eV_per_atom": -1.98, "energy_above_hull_meV_per_atom": 18, "band_gap_eV": 2.42, "gap_is_direct": false, "least_direct_gap_eV": 2.47, "density_g_per_cm3": 4.39, "volume_Å3_per_atom": 8.11, "magnetic_order": "antiferromagnetic", "kind_of_order_is_decided_in_this_method": false, "net_moment_μB_per_formula_unit": 0.0, "dimensions_of_bonding": 3, "is_polar": false, "nearest_neighbours_Å": {"Mn–O": 1.89, "Co–O": 1.9, "Li–O": 1.98}, "neighbours": {"Li1 and Li3": "6 O at 1.98 to 2.13 Å [LiO₆ octahedron, angles 83 to 98°]", "Li2": "6 O (4 at 2.03 and 2 at 2.04 Å) [LiO₆ octahedron, angles 85 to 95°]", "Li4": "6 O (2 at 2.09, 2 at 2.12 and 2 at 2.13 Å) [LiO₆ octahedron, angles 83 to 98°]", "Co": "6 O (2 at 1.90, 2 at 1.92 and 2 at 1.95 Å) [CoO₆ octahedron, angles 85 to 95°]", "Mn": "6 O (2 at 1.89, 2 at 1.90 and 2 at 1.92 Å) [MnO₆ octahedron, angles 85 to 94°]", "O1": "2 Mn at 1.90 Å and 4 Li (1 at 1.98, 1 at 2.04 and 2 at 2.09 Å)", "O2": "2 Co at 1.92 and 1.95 Å, 1 Mn at 1.92 Å and 3 Li (1 at 2.10 and 2 at 2.12 Å)", "O3": "1 Mn at 1.89 Å, 1 Co at 1.90 Å and 4 Li (1 at 1.99, 1 at 2.03 and 2 at 2.13 Å)"}, "shortest_distances_of_other_pairs_Å": {"Li–Li": 2.73, "Mn–Mn": 2.81, "Li–Co": 2.81, "Li–Mn": 2.82, "Co–Mn": 2.82, "Co–Co": 2.83}, "lowest_mixture_of_other_formulas": [{"formula": "Li2MnO3", "space_group": "C2/m", "share_of_atoms": 0.6, "formation_energy_eV_per_atom": -2.198, "structure_is_from": "the Materials Project"}, {"formula": "LiCoO2", "space_group": "R-3m", "share_of_atoms": 0.4, "formation_energy_eV_per_atom": -1.699, "structure_is_from": "the Materials Project"}], "energy_above_that_mixture_meV_per_atom": 18}, "structure": {"cell": {"a": 4.886, "b": 14.112, "c": 4.975, "beta": 108.9}, "sites": [["Li", "2a", 0, 0, 0], ["Li", "2d", 0, 0.5, 0.5], ["Li", "4g", 0, 0.199, 0], ["Li", "4g", 0, 0.4031, 0], ["Co", "4h", 0, 0.3006, 0.5], ["Mn", "4h", 0, 0.0996, 0.5], ["O", "4i", 0.2192, 0, 0.7283], ["O", "8j", 0.2415, 0.1988, 0.7188], ["O", "8j", 0.2475, 0.1065, 0.2759]], "relaxed_in": "r²SCAN+U (U = 2.3 eV on Co and 1.7 eV on Mn)", "before_relaxation": {"source": "a calculated one from the Materials Project", "space_group": "C2/m", "cell": {"a": 5.104, "b": 14.426, "c": 5.144, "beta": 109.72}, "sites": [["Li", "2a", 0, 0, 0], ["Li", "2d", 0, 0.5, 0.5], ["Li", "4g", 0, 0.1993, 0], ["Li", "4g", 0, 0.4022, 0], ["Co", "4h", 0, 0.3065, 0.5], ["Mn", "4h", 0, 0.0987, 0.5], ["O", "4i", 0.2184, 0, 0.7268], ["O", "8j", 0.2368, 0.1945, 0.7273], ["O", "8j", 0.2385, 0.1054, 0.2741]]}}, "notes_on_the_results": {"notes": ["Through its 6 O, each Li shares edges with 6 to 8 Li, 0 to 4 Co and 2 to 4 Mn, and corners with 0 to 6 Li (Li–O–Li 171°), 0 to 4 Co and 0 to 4 Mn. Through its 6 O, Co shares edges with 7 Li, 2 Co and 3 Mn, and corners with 6 Li. Through its 6 O, Mn shares edges with 8 Li, 3 Co and 1 Mn, and corners with 6 Li.", "Another structure of this formula, one from the Materials Project in space group P-1, lies 3 meV per atom below the crystal, which counts as a tie, and has nearly the same volume.", "The magnetic order is undecided, since the lowest states are too close to rank with confidence.", "The gap depends on the order: in r²SCAN+U and on the same k-points, another state, with a net moment of 3.0 μB per formula unit, has a gap that is 0.25 eV narrower.", "Occupations of the d shells' natural orbitals, out of 1 for each spin, with U = 2.3 eV on Co and 1.7 eV on Mn: Co, 1.00, 0.99 × 2, 0.34, 0.33 in both spins; Mn, majority 1.00 × 2, 0.99, 0.50, 0.47 and minority 0.33, 0.32, 0.14, 0.13, 0.11."]}, "run_times": {"relaxation_and_ground_state": ["r²SCAN+U single point, 9 runs (20 atoms): from 9 s (4×4×4 k-mesh, spin-polarised, light settings) to 35 s (60 k-points, spin-polarised) on 4 vCPUs, summing to 3.3 min.", "r²SCAN+U single point, 19 runs (spin-polarised): from 12 s (20 atoms, 96 k-points, light settings) to 81 s (80 atoms, 16 k-points, light settings) on 16 vCPUs (Intel Xeon), summing to 8.8 min.", "r²SCAN+U search for the lowest filling of the orbitals, 2 runs (20 atoms, 15 k-points, spin-polarised, light settings): 4.8 to 9.7 min each on 4 vCPUs (Intel Xeon).", "r²SCAN+U relaxation (20 atoms, 60 k-points, spin-polarised, 6 steps): 18 s on 16 vCPUs (Intel Xeon).", "r²SCAN+U single point with band energies, 2 runs (40 atoms, 160 k-points, spin-polarised): 34 s (bands at 38 k-points) and 68 s (bands at 89 k-points) on 16 vCPUs.", "Together these used 4.1 vCPU-hours."]}}